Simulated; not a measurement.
{"formula": "Zr4CP2N", "space_group": "P-3m1", "property": "plasma frequency and Fermi velocity", "method": {"name": "r²SCAN", "program": "The DFT code and BoltzTraP2 26.3.1", "known_error": "In our tests on 28 metals, its plasma frequencies missed the measured ones by 13% in the median and were mostly too high, most of all in the magnets Fe and FeSn, at 1.7 and 2.6 times the measured."}, "notes": ["BoltzTraP2 interpolated the bands from 558 irreducible k-points. The sums over the Fermi surface are at 300 K, without spin–orbit coupling. The plasma frequency is Drude's, unscreened. All electrons are taken to have one mean free path λ, which isn't calculated. Correlations that make electrons heavier are left out."], "structure": {"cell": {"a": 3.443, "c": 12.084}, "sites": [["Zr", "2d", "1/3", "2/3", 0.1051], ["Zr", "2d", "1/3", "2/3", 0.3982], ["C", "1a", 0, 0, 0], ["P", "2d", "1/3", "2/3", 0.7463], ["N", "1b", 0, 0, 0.5]], "relaxed_in": "r²SCAN", "starting_structure": "a calculated one from the Open Quantum Materials Database"}, "values": {"plasma_frequency_eV": 3.65, "rms_fermi_velocity_1e5_m_per_s": 4.57, "resistivity_times_mean_free_path_1e-16_ohm_m2": 17.6, "lowest_plasma_frequency_eV": 2.32, "highest_plasma_frequency_eV": 4.16, "resistivity_times_mean_free_path_along_best_axis_1e-16_ohm_m2": 13.9, "resistivity_times_mean_free_path_along_worst_axis_1e-16_ohm_m2": 37.7}, "ground_state": {"method": "r²SCAN", "program": "dft", "energy_above_hull_meV_per_atom": 96, "magnetic_order": "none"}, "notes_on_the_results": {"notes": ["The plasma frequency is 4.16 eV in the ab plane and 2.32 along c, with a root mean square of 3.65. On their own k-mesh, these sums have 0.38 states per eV and atom at the Fermi level.", "The resistivity times λ is 13.9 × 10⁻¹⁶ Ω m² in the ab plane and 37.7 along c, with a harmonic mean of 17.6."]}, "run_times": {"this_property": ["r²SCAN single point with band energies (8 atoms, 450 k-points, bands at 88 k-points): 19 s on 4 vCPUs (Intel Xeon).", "r²SCAN single point with band energies, 4 runs (8 atoms, 450 k-points): from 5 s (bands at 182 k-points) to 13 s (bands at 558 k-points) on 16 vCPUs, summing to 38 s.", "BoltzTraP2, band interpolation and Boltzmann transport, 3 runs (8 atoms, 5 bands): from 6 s (88 irreducible k-points) to 9 s (558 irreducible k-points) on 4 vCPUs (AMD EPYC), summing to 21 s.", "Together these used 13 vCPU-minutes."]}}